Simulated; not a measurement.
{"formula": "Ba5Al5Sb", "space_group": "P-6m2", "property": "orbital make-up of the electronic states", "method": {"name": "r²SCAN, with Löwdin's projections of the states", "program": "our DFT code", "known_error": "In our tests on 61 crystals, our DFT code and VASP agreed within 0.05 eV on a centre and 1 point on a share nine times in ten, but another choice of orbitals often changes a share by 10 to 60% of itself, and typically moves a centre by 0.1 eV, or by 0.3 for an early metal's d and 0.7 for a metal's p."}, "notes": ["Our DFT code projects the states on free atoms' orbitals, made orthogonal by Löwdin's method, and our own script averages over energy, so counts and shares are approximate.", "A shell's centre is the mean energy of the middle 80% of its filled states, over all its element's atoms, and its marks are the means around their 10% and 90% points. Its count includes its share of the bonds, so a formally empty shell has one too.", "Energies are from the Fermi level, and states are counted down to −17 eV. A shell may have gaps between its marks, so its centre is a mean and needn't be a level. Weight in a distant band can pull a mark far out, and the centre too.", "Densities of states are of both spins, and are converged to about 5%, except beside narrow peaks and in dips. Those at the Fermi level are averaged over about 0.1 eV, so beside a steep edge they take in its tail.", "The rest of the states lies in shells that aren't named, such as most elements' outer s, or in no orbital, as between the atoms. Most metals' empty p shells aren't projected on, so their neighbours' counts and shares take in part of that weight.", "The empty d shell of Ba is projected on for the shares, and not for the counts.", "The d shell of Ba is wide enough to take in part of the neighbours' states, so its weight at the Fermi level can be too high.", "These states are calculated without spin–orbit coupling, which would split Ba 5p and Sb 5p."], "caution": "The crystal's structure or ground state is in some doubt; see the notes after the results.", "values": {"filled_shells": {"Ba 5p": {"electrons_per_atom": 6.0, "centre_eV": -14.45, "lower_mark_eV": -15.0, "upper_mark_eV": -13.9}, "Al 3p": {"electrons_per_atom": 2.7, "centre_eV": null, "lower_mark_eV": null, "upper_mark_eV": -0.7}, "Sb 5s": {"electrons_per_atom": 1.8, "centre_eV": -8.93, "lower_mark_eV": -9.1, "upper_mark_eV": -8.8}, "Sb 5p": {"electrons_per_atom": 4.8, "centre_eV": -2.17, "lower_mark_eV": -2.7, "upper_mark_eV": -1.6}}, "states_at_the_fermi_level_per_eV_per_atom": 0.19, "mean_states_per_eV_per_atom_in_ranges_from_the_fermi_level": {"−1.5 to 0 eV": 0.45, "−0.3 to 0 eV": 0.2, "0 to 0.3 eV": 0.47, "0 to 1.5 eV": 0.7}, "shares_at_the_fermi_level_percent": {"Ba 5d": 59, "Al 3p": 30, "Sb 5p": 1, "the rest": 10}, "states_at_the_fermi_level_per_eV_per_atom_of_its_element": {"Ba 5d": 0.25, "Al 3p": 0.13, "Sb 5s": 0.004, "Sb 5p": 0.026}}, "structure": {"cell": {"a": 6.05, "c": 11.221}, "sites": [["Ba", "1a", 0, 0, 0], ["Ba", "2h", "1/3", "2/3", 0.3234], ["Ba", "2i", "2/3", "1/3", 0.2153], ["Al", "2g", 0, 0, 0.3224], ["Al", "3k", 0.8229, 0.1771, 0.5], ["Sb", "1c", "1/3", "2/3", 0]], "relaxed_in": "r²SCAN", "starting_structure": "a calculated one, made by putting other elements into a structure from the Materials Project or the Crystallography Open Database and relaxing it with the learned potential PET-OMat"}, "ground_state": {"method": "r²SCAN", "program": "our DFT code", "energy_above_hull_meV_per_atom": 0, "magnetic_order": "none"}, "notes_on_the_results": {"notes": ["Part of Al 3p lies far down, among the s bands, which pull its lower mark down to −7.0 eV, and can pull its centre too, which comes out at −2.33 eV, so neither is given as a value.", "Within 1.5 eV of the Fermi level the density of states, per eV and atom and averaged over about 0.1 eV, is highest (0.97) at +1.00 eV. Within 1.5 eV of the Fermi level it is lowest (0.15) at −0.05 eV.", "The remaining notes are on the crystal's structure and ground state.", "The ground state's bands, in r²SCAN, touch or overlap only slightly, and that functional can close a real gap."]}, "run_times": {"this_property": ["Our DFT code, r²SCAN single point with density of states, 2 runs (11 atoms, 196 k-points, 1,014-point k-mesh for the density of states): 20 to 29 s each on 16 vCPUs.", "Of these, the runs added for the analysis of the shells (methods run: r²SCAN) used 7.7 vCPU-minutes.", "Of these, the runs added for the analysis of the Fermi level (methods run: r²SCAN) used 5.3 vCPU-minutes.", "A calculation may also rest on runs that weren't added for it."]}}